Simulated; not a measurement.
{"formula": "La7Br12Cl", "space_group": "R-3", "property": "Bader charges", "method": {"name": "r²SCAN+rVV10, with Bader's analysis of the density", "program": "our DFT code", "known_error": "In our tests on over 100 crystals, our DFT code's and VASP's mean charges of an element differed by 0.01 e in the median, and by about 0.3 e at most, in perchlorates, where our DFT code's match a calculation with all the electrons."}, "notes": ["Sites are numbered by element in the order of the structure's list, and are given only where an element's atoms differ by 0.05 e or more.", "A Bader charge is not an oxidation state: in a salt it's usually smaller, and in an alloy it also counts how the atoms share the space.", "Our own script averages the atoms' charges, and gives any maximum of the density on a bond between two like atoms of a non-metal or metalloid to those atoms."], "caution": "The crystal's structure or ground state is in some doubt; see the notes after the results.", "values": {"mean_charges_e": {"La": 1.49, "Br": -0.74, "Cl": -1.54}, "charges_of_unlike_sites_e": {"La1": 1.59, "La2": 1.48}, "mean_basin_volumes_Å3": {"La": 24.4, "Br": 38.1, "Cl": 23.8}}, "structure": {"cell": {"a": 14.992, "c": 10.11}, "sites": [["La", "3a", 0, 0, 0], ["La", "18f", 0.0447, 0.1635, 0.3341], ["Br", "18f", 0.0236, 0.589, 0.1644], ["Br", "18f", 0.053, 0.1951, 0.8474], ["Cl", "3b", 0, 0, 0.5]], "relaxed_in": "r²SCAN+rVV10", "starting_structure": "a calculated one from the Open Quantum Materials Database"}, "ground_state": {"method": "r²SCAN+rVV10", "program": "our DFT code", "energy_above_hull_meV_per_atom": 35, "magnetic_order": "none"}, "notes_on_the_results": {"notes": ["The remaining notes are on the crystal's structure and ground state.", "In r²SCAN+rVV10, a gap as narrow as this crystal's is often half the real one, or less."]}, "run_times": {"this_property": ["Our DFT code, r²SCAN+rVV10 single point with Bader charges (20 atoms, 4×4×4 k-mesh): 20 s on 16 vCPUs (Intel Xeon)."]}}